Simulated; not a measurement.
{"formula": "HfI2Br2", "space_group": "P2/c", "property": "orbital make-up of the electronic states", "method": {"name": "r²SCAN+rVV10, with Löwdin's projections of the states", "program": "our DFT code", "known_error": "In our tests on 61 crystals, our DFT code and VASP agreed within 0.05 eV on a centre and 1 point on a share nine times in ten, but another choice of orbitals often changes a share by 10 to 60% of itself, and typically moves a centre by 0.1 eV, or by 0.3 for an early metal's d and 0.7 for a metal's p."}, "notes": ["Our DFT code projects the states on free atoms' orbitals, made orthogonal by Löwdin's method, and our own script averages over energy, so counts and shares are approximate.", "A shell's centre is the mean energy of the middle 80% of its filled states, over all its element's atoms, and its marks are the means around their 10% and 90% points. Its count includes its share of the bonds, so a formally empty shell has one too.", "Energies are from the valence-band top, and states are counted down to −17 eV. A shell may have gaps between its marks, so its centre is a mean and needn't be a level. Weight in a distant band can pull a mark far out, and the centre too.", "The shares of the highest filled and the lowest empty state are means over any states that are degenerate with them. Those within 0.3 eV can differ, since a flatter band nearby can outweigh that state.", "The rest of the states lies in shells that aren't named, such as most elements' outer s, or in no orbital, as between the atoms. Most metals' empty p shells aren't projected on, so their neighbours' counts and shares take in part of that weight.", "These states are calculated without spin–orbit coupling, which would split Br 4p, Hf 5d and I 5p.", "The remaining notes are on the crystal's structure and ground state.", "The gap of a halide in r²SCAN+rVV10 is typically 25 to 35% too narrow, by our tests.", "With spin–orbit coupling a gap in r²SCAN+rVV10 is usually too narrow, so it needn't be nearer the real one than the gap without."], "structure": {"cell": {"a": 7.054, "b": 7.872, "c": 6.963, "beta": 109.5}, "sites": [["Hf", "2e", 0, 0.1682, 0.25], ["I", "4g", 0.2402, 0.1223, 0.9956], ["Br", "4g", 0.2442, 0.3691, 0.4738]], "relaxed_in": "r²SCAN+rVV10", "starting_structure": "a calculated one, made by putting other elements into a structure from the Materials Project or the Crystallography Open Database and relaxing it with the learned potential PET-OMat"}, "values": {"filled_shells": {"Hf 5d": {"electrons_per_atom": 2.6, "centre_eV": null, "lower_mark_eV": null, "upper_mark_eV": -1.5}, "I 5p": {"electrons_per_atom": 5.2, "centre_eV": -1.89, "lower_mark_eV": -3.6, "upper_mark_eV": -0.5}, "Br 4p": {"electrons_per_atom": 5.3, "centre_eV": -2.1, "lower_mark_eV": -3.3, "upper_mark_eV": -0.9}}, "shares_within_0.3_eV_of_the_valence_band_top_percent": {"I 5p": 87, "Br 4p": 9, "Hf 5d": 3, "the rest": 1}, "shares_within_0.3_eV_of_the_conduction_band_bottom_percent": {"Hf 5d": 74, "Br 4p": 11, "I 5p": 9, "the rest": 6}, "shares_of_the_highest_filled_state_percent": {"I 5p": 94, "Br 4p": 5, "Hf 5d": 1, "the rest": 1}, "shares_of_the_lowest_empty_state_percent": {"Hf 5d": 73, "I 5p": 13, "Br 4p": 8, "the rest": 6}}, "ground_state": {"method": "r²SCAN+rVV10", "program": "our DFT code", "energy_above_hull_meV_per_atom": 8, "magnetic_order": "none"}, "notes_on_the_results": {"notes": ["Part of Hf 5d lies far down, among the s bands, which pull its lower mark down to −10.1 eV, and can pull its centre too, which comes out at −3.05 eV, so neither is given as a value."]}, "run_times": {"this_property": ["Our DFT code, r²SCAN+rVV10 single point with density of states (10 atoms, 4×4×4 k-mesh, 567-point k-mesh for the density of states): 67 s on 16 vCPUs (Intel Xeon)."]}}